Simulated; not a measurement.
{"series": "Guests making the same hops into vacancies of amorphous ZrB₂, in which only the guest changes", "guest": "Zr", "host": "amorphous ZrB₂", "what": "One Zr atom on a site of Zr, hopping into a vacancy of that site's element beside it. A real glass needn't diffuse by vacancies, which can close up, above all when it's warm.", "method": "Plane-wave PAW DFT in our DFT code, in neutral cells at the host's own lattice, with a Gaussian smearing of 0.1 eV and no vibrational terms. r²SCAN relaxed the atoms to about 0.025 eV/Å, and ran climbing-image elastic bands to 0.06, at the one k-point (¼, ¼, ¼) and without the program's default test that a top has only one unstable direction. Its energies are single points with a search for lower electronic states, on a shifted 2×2×2 mesh, with a smooth cutoff centred on 510 eV, and are extrapolated to no smearing. PBEsol and RPBE have the same structures, scaled to the host's volume in that functional, with no relaxation or search of their own, so a very low barrier can come out negative. They start from r²SCAN's state, or for a foreign guest from V to Ni afresh, with a moment on it.", "search": "The learned potential PET-MAD-S 1.6 tried 24 random vacancies, each with up to three of its nearest like atoms. 23 stayed open at both ends of a hop with a barrier, and each took its easiest such hop. r²SCAN ran 12 of them for the host's own atom, and these are among those that it confirmed. So they aren't a fair sample of all its sites, and probably favour that atom over a guest. A guest starts from that atom's band. The potential also relaxed three bowed paths for it, and r²SCAN ran the lowest that went another way, if that was about as low. Other neighbours' hops, and the vacancy's way back round the guest, weren't tried.", "definitions": "The substitution energy is that of exchanging a host atom for the guest, with both elements as reservoirs. It and the binding count from any lower state to which the host relaxed once its atom was put back (host_settled_by_eV). A vacancy's formation energy is against its own element too. The binding is positive where the guest makes the vacancy cheaper to form. The barrier is the path's top over its start. The activation over the host's own atom is the guest's barrier, less that atom's on the same hop and less the binding. An element's reference is its crystal, relaxed in each functional: hexagonal close-packed Zr. A rate is (kT/h) exp(−barrier/kT), with that prefactor assumed, for a guest that is already at the start. It ignores the hop back, and so is no rate of diffusion. Neighbours lie within 0.45 Å of the sum of the two covalent radii. Charges and volumes are Bader's, and are null where the program warned of unstable basins at or beside the guest, and for Be, whose charges proved erratic. Moments are Hirshfeld's, and in a host that is otherwise no magnet a small one on the cell alone may be an artefact. atoms_near lists those within 3.6 Å of the guest, by their x, y and z from it in Å. band is at the one k-point, and gives each image's distance of the guest from its start in Å, and its energy in eV. Of the other bands, an unfinished one was usually stopped as too high, so its top is no saddle, and one to no well ends under 0.05 eV below its top. band's_warnings are the program's own codes. estimated_change_at_a_relaxed_volume_eV comes from the pressures and the bulk modulus, and isn't included in any value.", "lab_check": "This sort of host hasn't been checked. In metallic glasses, changes between guests in the main method's mean activation over the host's own atom missed those in measured activation energies of diffusion by 105% of their size.", "known_errors": "Sites differ, and one guest's barriers in one host scatter by a median 60% of their mean. A missed path leaves a barrier too high. Twice as many bowed paths from another seed moved 48 barriers by a mean of 0.000 eV (0.0% of their mean size). Going from the one k-point to the mesh moved 1309 barriers of voids and vacancies by a mean of 0.05 eV (5% of their mean size), and a 3×3×3 mesh then moved 16 voids' barriers by a mean of 0.02 eV (1% of their mean size). VASP's r²SCAN, on the same structures, differed from 23 barriers by a mean of 0.005 eV (0.5% of their mean size). The test of a top's order left 13 voids' barriers unchanged, 12 of them in metallic glasses. Three more, in trial cells of nitrides, gave no comparison, as the repeat found a lower start. No larger cell was tried.", "the_host": {"cells": "3 periodic cells with no surface, chosen from four or five for a low energy and no strong Bragg peak, though so small a cell can be partly ordered or demixed. Learned potentials quenched them from the melt (NEP89, under 1 GPa, at about 9 and 40 K/ps). The learned PET-MAD-S 1.6 annealed each briefly and kept whichever of 600 or more local disturbances, swaps of unlike atoms among them, lowered it, and r²SCAN relaxed it to about zero stress. Such a glass can still settle further, and a deposited film can be more porous, less pure or crystalline.", "atoms_in_a_cell": {"B": 80, "Zr": 40}, "in_r²SCAN_without_spin": {"density_g_cm3": 5.58, "one_cell's_rough_bulk_modulus_GPa": 190, "states_at_the_Fermi_level_per_eV_and_atom": 0.25, "mean_Bader_charges_e": {"B": -0.79, "Zr": 1.57}}}, "over_the_hops": {"on_Zr_sites": {"barrier_eV": {"count": 4, "mean": {"r²SCAN": 1.3, "PBEsol": 1.4, "RPBE": 1.33}, "r²SCAN's_range": [0.85, 1.7], "r²SCAN's_standard_error": 0.2, "methods'_agreement_beyond_0.05_eV": {"on_each_member's_sign": {"agree": 4, "disagree": 0}, "on_each_pair's_order": {"agree": 6, "disagree": 0}}}}}, "hops": [{"hop": 1, "cell": 1, "between_sites_of": "Zr", "barrier_eV": {"r²SCAN": 1.09, "PBEsol": 1.2, "RPBE": 1.11}, "end_over_start_eV": {"r²SCAN": -1.1, "PBEsol": -1.01, "RPBE": -1.02}, "vacancy's_formation_energy_with_no_guest_eV": {"r²SCAN": 4.15, "PBEsol": 4.43, "RPBE": 3.87}, "log10_of_the_hop's_rate_per_s": {"100 °C": {"r²SCAN": -1.9, "PBEsol": -3.3, "RPBE": -2.1, "spread": 1.4}, "400 °C": {"r²SCAN": 5.0, "PBEsol": 4.2, "RPBE": 4.8, "spread": 0.8}}, "in_r²SCAN": {"at_the_start": {"neighbours": {"B": {"count": 10, "shortest_Å": 2.52, "mean_Å": 2.67}, "Zr": {"count": 6, "shortest_Å": 3.1, "mean_Å": 3.33}}, "charge_e": 1.59, "volume_Å³": 14.6, "moment_μB": 0.0, "atoms_near": "B -0.34 -1.87 -1.66; B -1.02 -0.35 -2.28; B 1.18 1.25 1.86; B 1.32 -1.98 -1.01; B 2.37 -0.62 -0.90; B -2.02 -1.16 -1.19; B 1.89 0.87 -1.70; B -1.64 2.12 -0.24; B 0.13 -2.93 -0.17; B 0.60 0.12 2.97; B -0.26 -1.31 2.79; Zr 2.20 -1.29 1.76; Zr 0.21 3.18 0.65; B -1.66 -0.35 2.85; Zr -3.29 0.41 0.13; B -2.03 2.22 1.44; Zr -1.92 -2.50 1.21; Zr 3.04 1.52 0.31; Zr 1.14 -0.74 -3.21"}, "at_the_top": {"neighbours": {"B": {"count": 8, "shortest_Å": 2.21, "mean_Å": 2.66}, "Zr": {"count": 5, "shortest_Å": 2.93, "mean_Å": 3.36}}, "charge_e": 1.62, "volume_Å³": 15.2, "moment_μB": 0.0, "atoms_near": "B -0.86 -1.62 -1.22; B -1.70 1.16 1.17; B 2.25 -0.44 -0.62; B -1.25 2.36 0.01; B -2.48 1.06 -0.25; Zr 0.24 2.13 2.00; B -1.82 -2.31 -0.01; B 2.63 1.14 -0.68; B -0.15 -3.00 -0.43; B 0.43 3.03 -0.20; B -0.94 -0.93 -2.78; B 2.32 0.34 -2.16; B 2.60 -1.88 0.24; Zr 1.36 -2.01 -2.11; B 2.12 2.47 0.28; B 1.23 0.08 3.03; Zr -3.13 -0.75 1.34; Zr 3.16 0.29 1.50; B 1.53 -3.21 0.11"}, "moving_most_across_the_top": "the guest", "at_the_end": {"neighbours": {"B": {"count": 12, "shortest_Å": 2.42, "mean_Å": 2.59}, "Zr": {"count": 6, "shortest_Å": 3.12, "mean_Å": 3.31}}, "charge_e": 1.67, "volume_Å³": 13.1, "moment_μB": 0.0}, "jump_Å": 3.0, "neighbours_left_behind": 11, "other_atoms_that_moved_over_1_Å": [], "band": [[0.0, 0.0], [0.3, 0.15], [0.6, 0.47], [1.1, 1.0], [1.7, 1.19], [2.0, 0.96], [2.5, -0.17], [2.8, -0.85], [3.0, -1.02]], "moved_with_spin": false, "rise_in_the_cell's_pressure_from_start_to_top_GPa": 0.59, "estimated_change_at_a_relaxed_volume_eV": {"barrier": 0.01}}}, {"hop": 2, "cell": 1, "between_sites_of": "Zr", "barrier_eV": {"r²SCAN": 1.7, "PBEsol": 1.94, "RPBE": 1.72}, "end_over_start_eV": {"r²SCAN": -0.17, "PBEsol": -0.07, "RPBE": -0.08}, "vacancy's_formation_energy_with_no_guest_eV": {"r²SCAN": 3.8, "PBEsol": 4.2, "RPBE": 3.57}, "log10_of_the_hop's_rate_per_s": {"100 °C": {"r²SCAN": -10.1, "PBEsol": -13.4, "RPBE": -10.3, "spread": 3.3}, "400 °C": {"r²SCAN": 0.4, "PBEsol": -1.4, "RPBE": 0.3, "spread": 1.8}}, "in_r²SCAN": {"at_the_start": {"neighbours": {"B": {"count": 10, "shortest_Å": 2.52, "mean_Å": 2.63}, "Zr": {"count": 6, "shortest_Å": 3.11, "mean_Å": 3.26}}, "charge_e": 1.51, "volume_Å³": 14.5, "moment_μB": 0.0, "atoms_near": "B 0.74 -1.73 1.67; B -2.40 -0.52 -0.65; B -2.33 0.63 0.82; B -1.44 -0.04 -2.14; B 1.68 1.71 1.02; B -1.44 0.20 2.17; B 0.57 -2.54 0.19; B 0.30 -0.45 2.60; B -0.48 1.55 -2.28; B 1.06 1.14 2.37; Zr -1.91 -2.12 1.23; Zr 1.88 2.16 -1.27; Zr -0.87 2.79 1.21; Zr -1.01 -2.54 -1.74; B 2.46 -2.07 -0.56; Zr 0.97 -0.30 -3.20; B -0.36 3.10 -1.36; B -0.40 1.08 3.24; Zr -2.72 1.93 -1.22"}, "at_the_top": {"neighbours": {"B": {"count": 6, "shortest_Å": 2.22, "mean_Å": 2.44}, "Zr": {"count": 7, "shortest_Å": 3.07, "mean_Å": 3.57}}, "charge_e": 1.52, "volume_Å³": 16.4, "moment_μB": 0.0, "atoms_near": "B -0.83 -1.52 1.39; B 1.18 -1.78 -1.08; B 0.08 2.33 0.73; B -0.44 1.44 1.99; B -1.19 -0.08 2.20; B -1.16 -2.31 -0.09; Zr 0.34 2.56 -1.66; B 1.70 2.55 0.40; B 0.53 -1.72 -2.58; Zr 2.25 0.09 -2.22; B 2.70 -1.60 -0.41; B 1.26 2.24 2.11; B -0.15 -3.05 -1.49; Zr 1.08 -3.17 0.77; B -2.95 0.60 1.75"}, "moving_most_across_the_top": "the guest", "at_the_end": {"neighbours": {"B": {"count": 11, "shortest_Å": 2.48, "mean_Å": 2.64}, "Zr": {"count": 8, "shortest_Å": 3.28, "mean_Å": 3.54}}, "charge_e": 1.66, "volume_Å³": 14.6, "moment_μB": 0.0}, "jump_Å": 3.2, "neighbours_left_behind": 11, "other_atoms_that_moved_over_1_Å": [], "band": [[0.0, 0.0], [0.0, 0.05], [0.4, 0.53], [1.1, 1.46], [1.6, 1.86], [2.1, 1.59], [2.5, 0.9], [2.9, 0.12], [3.2, -0.12]], "moved_with_spin": false, "rise_in_the_cell's_pressure_from_start_to_top_GPa": 0.74, "estimated_change_at_a_relaxed_volume_eV": {"barrier": -0.01}}}, {"hop": 3, "cell": 2, "between_sites_of": "Zr", "barrier_eV": {"r²SCAN": 1.54, "PBEsol": 1.71, "RPBE": 1.58}, "end_over_start_eV": {"r²SCAN": -1.7, "PBEsol": -1.71, "RPBE": -1.51}, "vacancy's_formation_energy_with_no_guest_eV": {"r²SCAN": 5.12, "PBEsol": 5.4, "RPBE": 4.78}, "log10_of_the_hop's_rate_per_s": {"100 °C": {"r²SCAN": -7.9, "PBEsol": -10.2, "RPBE": -8.4, "spread": 2.3}, "400 °C": {"r²SCAN": 1.6, "PBEsol": 0.4, "RPBE": 1.3, "spread": 1.2}}, "in_r²SCAN": {"at_the_start": {"neighbours": {"B": {"count": 10, "shortest_Å": 2.39, "mean_Å": 2.53}, "Zr": {"count": 5, "shortest_Å": 2.99, "mean_Å": 3.23}}, "charge_e": 1.56, "volume_Å³": 13.2, "moment_μB": 0.0, "atoms_near": "B 1.22 0.80 -1.89; B 1.98 -0.63 -1.30; B 0.36 1.46 1.95; B 1.24 0.05 2.14; B -2.21 -0.96 0.62; B -0.93 -2.09 1.12; B -0.04 1.96 -1.70; B -0.86 2.43 -0.30; B -0.01 -2.60 -0.32; B -1.14 1.95 1.33; Zr -2.63 0.78 -1.20; Zr 2.85 0.94 0.53; Zr -1.16 -0.28 2.81; Zr 0.01 -1.75 -2.71"}, "at_the_top": {"neighbours": {"B": {"count": 7, "shortest_Å": 2.18, "mean_Å": 2.53}, "Zr": {"count": 6, "shortest_Å": 3.01, "mean_Å": 3.48}}, "charge_e": 1.61, "volume_Å³": 14.8, "moment_μB": 0.0, "atoms_near": "B -1.00 -1.82 -0.67; B 1.30 0.39 -1.77; B 0.54 1.10 1.96; B -1.82 -1.27 0.84; B 0.44 1.80 -2.00; B -0.35 2.43 1.58; B -2.93 -0.05 0.31; Zr 2.15 2.09 0.23; B 2.90 0.02 -1.09; Zr -1.90 0.66 2.38; B 0.40 -2.92 -1.02; Zr -0.79 -0.83 -2.95; B 2.17 0.60 2.30; B -1.47 -1.77 2.47"}, "moving_most_across_the_top": "the guest", "at_the_end": {"neighbours": {"B": {"count": 12, "shortest_Å": 2.44, "mean_Å": 2.68}, "Zr": {"count": 8, "shortest_Å": 3.34, "mean_Å": 3.59}}, "charge_e": 1.79, "volume_Å³": 13.4, "moment_μB": 0.0}, "jump_Å": 3.05, "neighbours_left_behind": 9, "other_atoms_that_moved_over_1_Å": [], "band": [[0.0, 0.0], [0.2, 0.17], [0.5, 0.66], [0.9, 1.27], [1.3, 1.53], [1.6, 1.41], [2.0, 0.63], [2.3, -0.26], [2.6, -1.21], [2.9, -1.61], [3.0, -1.72]], "moved_with_spin": false, "rise_in_the_cell's_pressure_from_start_to_top_GPa": 0.38, "estimated_change_at_a_relaxed_volume_eV": {"barrier": 0.0}}}, {"hop": 4, "cell": 3, "between_sites_of": "Zr", "barrier_eV": {"r²SCAN": 0.85, "PBEsol": 0.74, "RPBE": 0.92}, "end_over_start_eV": {"r²SCAN": -0.8, "PBEsol": -0.93, "RPBE": -0.69}, "vacancy's_formation_energy_with_no_guest_eV": {"r²SCAN": 3.72, "PBEsol": 4.1, "RPBE": 3.45}, "log10_of_the_hop's_rate_per_s": {"100 °C": {"r²SCAN": 1.4, "PBEsol": 2.8, "RPBE": 0.5, "spread": 2.3}, "400 °C": {"r²SCAN": 6.8, "PBEsol": 7.6, "RPBE": 6.3, "spread": 1.3}}, "in_r²SCAN": {"at_the_start": {"neighbours": {"B": {"count": 9, "shortest_Å": 2.25, "mean_Å": 2.47}, "Zr": {"count": 6, "shortest_Å": 3.0, "mean_Å": 3.27}}, "charge_e": null, "moment_μB": 0.0, "atoms_near": "B 0.14 0.25 2.23; B -1.43 0.85 1.64; B 0.34 -0.47 -2.33; B -1.29 0.21 -2.03; B 1.69 0.48 -1.69; B 0.08 -2.43 0.59; B 0.97 -1.54 1.72; B -2.54 -0.24 0.71; B 2.70 0.56 -0.36; Zr 2.03 -1.95 -1.04; Zr -1.09 -2.46 -1.54; Zr -2.47 2.14 -0.46; Zr 0.03 2.18 -2.50; Zr -1.42 -1.63 2.65; Zr 2.77 0.17 2.11; B -1.65 2.54 1.88"}, "at_the_top": {"neighbours": {"B": {"count": 7, "shortest_Å": 2.28, "mean_Å": 2.54}, "Zr": {"count": 5, "shortest_Å": 2.95, "mean_Å": 3.33}}, "charge_e": 1.63, "volume_Å³": 15.6, "moment_μB": 0.0, "atoms_near": "B -0.17 -1.03 2.03; B 1.42 -0.53 -1.79; B -1.88 -0.43 1.48; B 2.45 -0.47 -0.48; B 0.01 -1.42 -2.23; B -1.61 -0.79 -1.98; B -1.91 1.34 1.67; Zr -0.31 1.15 -2.69; B -2.71 -1.47 0.27; B 0.64 -2.61 1.56; Zr -2.90 0.99 -0.63; B -1.52 2.77 0.64; Zr 2.47 -0.93 2.01; B -1.47 2.84 -1.25; B 3.38 0.69 0.41; Zr 1.67 -2.92 -1.01"}, "moving_most_across_the_top": "the guest", "at_the_end": {"neighbours": {"B": {"count": 11, "shortest_Å": 2.48, "mean_Å": 2.77}, "Zr": {"count": 7, "shortest_Å": 3.4, "mean_Å": 3.57}}, "charge_e": 1.74, "volume_Å³": 15.6, "moment_μB": 0.0}, "jump_Å": 3.02, "neighbours_left_behind": 9, "other_atoms_that_moved_over_1_Å": [], "band": [[0.0, 0.0], [0.1, 0.08], [0.5, 0.53], [1.1, 0.9], [1.5, 0.84], [1.9, 0.57], [2.3, -0.17], [2.6, -0.61], [2.9, -0.83], [3.0, -0.86]], "moved_with_spin": false, "rise_in_the_cell's_pressure_from_start_to_top_GPa": -1.01, "estimated_change_at_a_relaxed_volume_eV": {"barrier": 0.0}}}], "run_times": ["r²SCAN relaxations and elastic bands in our DFT code, for a hop into a vacancy, 4 runs (119 atoms): 21 to 36 s each on one H200.", "searches for lower electronic states, and single points in r²SCAN, PBEsol and RPBE, in our DFT code, 5 runs (119 to 120 atoms): 20 to 60 s each on one H200.", "r²SCAN relaxation of an element's crystal in our DFT code (2 atoms): 12 s on 8 vCPUs (AMD EPYC).", "PBEsol relaxation of an element's crystal in our DFT code (2 atoms): 8 s on 8 vCPUs (AMD EPYC).", "RPBE relaxation of an element's crystal in our DFT code (2 atoms): 9 s on 8 vCPUs (AMD EPYC).", "searches for lower electronic states, and single points in r²SCAN, PBEsol and RPBE, in our DFT code, 2 runs (120 atoms): 23 to 24 s each on one H100."]}